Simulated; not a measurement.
{"formula": "Rh5Zn2SnB2", "space_group": "P4/mbm", "property": "Mössbauer parameters", "of": {"nucleus": "119Sn"}, "method": {"name": "r²SCAN", "program": "dft", "known_error": "In our tests its isomer shifts missed 27 measured ones by 0.12 mm/s on average, and its splittings were typically a quarter off, and too large for tin(II)."}, "notes": ["The parameters are for atoms at rest. Velocities are for the γ ray of 23.87 keV. The splitting has the sign of eQVzz, for the excited level's tabulated quadrupole moment Q of −132 mb (Stone, IAEA, INDC(NDS)-0833, 2021).", "The isomer shift is against CaSnO₃ or SnO₂, from the density at the nucleus by a straight line that is fitted to the measured shifts of 27 sites. How well it ranks similar crystals hasn't been tested.", "Spin–orbit coupling is left out, which can move the gradients at and beside Sn. In our tests it moved some heavy elements' by next to nothing, and Bi's in Bi₂Se₃ by over half."], "structure": {"cell": {"a": 9.48, "c": 2.918}, "sites": [["Rh", "2c", 0, 0.5, 0.5], ["Rh", "8j", 0.0765, 0.2199, 0.5], ["Zn", "4g", 0.1754, 0.6754, 0], ["Sn", "2a", 0, 0, 0], ["B", "4g", 0.3772, 0.8772, 0]], "relaxed_in": "r²SCAN", "starting_structure": "a calculated one from the Alexandria database"}, "values": {"sites": {"Sn": {"isomer_shift_mm_per_s": 1.41, "quadrupole_splitting_mm_per_s": -0.93, "Vzz_1e21_V_per_m2": 11.2, "asymmetry": 0, "Vzz_axis": "along c (towards a neighbouring Sn)"}}}, "ground_state": {"method": "r²SCAN", "program": "dft", "energy_above_hull_meV_per_atom": 93, "magnetic_order": "none"}, "notes_on_the_results": {"notes": ["By Löwdin's projections, Sn's valence shell holds 1.26 s and 2.86 p electrons, of which the p orbital along the axis of Vzz holds 0.81 electrons, and the two across it 1.02 each on average. These counts move charge from anions to cations, so they compare only between sites with like neighbours, and to about 0.03 electron. In our tests such counts followed large changes of a gradient, but not always those of about 10%. In a few test crystals an s electron was worth about +3.6 mm/s of shift, and a p electron −0.4."]}, "run_times": {"this_property": ["r²SCAN single point with electric field gradients, 2 runs (20 atoms): 21 s (324 k-points) and 29 s (700 k-points) on 16 vCPUs (Intel Xeon).", "r²SCAN single point (20 atoms, 324 k-points): 25 s on 16 vCPUs (Intel Xeon).", "Together these used 20 vCPU-minutes."]}}